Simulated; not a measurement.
{"formula": "NbVSe4", "space_group": "P2/m", "property": "altermagnetism and spin splitting", "method": {"name": "r²SCAN+rVV10", "program": "dft", "known_error": "Its classing of a given order agreed with a second analysis for all 137 antiferromagnets in our tests, so it is as sure as the calculated order and structure."}, "notes": ["In the calculated order, spins are parallel out to 3.45 Å, and opposed in all of the V–V pairs at 6.01 Å and in half at 6.68 Å. The real crystal's pattern can be another.", "The remaining notes are on the crystal's structure and ground state.", "Without a U, r²SCAN+rVV10 can turn an insulating sulfide or selenide with moments into a metal, as r²SCAN did GaV₄S₈ in our tests, though most such metals had no gap in HSE06 either.", "r²SCAN+rVV10 can give a metal moments that are too large, or that the real one lacks, and can choose the wrong order."], "caution": "The crystal's structure or ground state is in some doubt; see the notes after the results.", "structure": {"cell": {"a": 6.01, "b": 3.447, "c": 6.685, "beta": 107.27}, "sites": [["Nb", "1a", 0, 0, 0], ["V", "1e", 0.5, 0.5, 0], ["Se", "2m", 0.2588, 0, 0.7534], ["Se", "2n", 0.2564, 0.5, 0.2533]], "relaxed_in": "r²SCAN+rVV10", "starting_structure": "a calculated one from the Alexandria database"}, "values": {"is_altermagnet": false, "largest_spin_moment_within_a_sphere_μB": 1.48}, "ground_state": {"method": "r²SCAN+rVV10", "program": "dft", "energy_above_hull_meV_per_atom": 34, "magnetic_order": "antiferromagnetic"}, "notes_on_the_results": {"notes": ["It isn't an altermagnet, since a translation takes one spin's atoms to the other's, which makes the two spins' bands the same at every k-point. None of the orders that were searched is one.", "The remaining notes are on the crystal's structure and ground state.", "In its magnetic order, a distortion shifts atoms by up to 0.01 Å, which is averaged out in the structure that is given."]}}